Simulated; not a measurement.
{"formula": "MgMn2O4", "space_group": "Cm", "property": "surface energy and band edges", "of": {"face": "(1 1 0)", "terminations": ["half a plane of Mn, with Mn at 0.60 Å and 4 O at 1.32 Å beneath it as cut", "half a plane of Mn, with Mg at 0.60 Å beneath it as cut"]}, "method": {"name": "r²SCAN+U (U = 1.7 eV on Mn) on a slab, with HSE06 for the band edges that are marked so", "program": "dft", "known_error": "Magnets with a gap are untested, and on ten faces of other crystals ionisation energies were on average 0.8 eV too low in r²SCAN and 0.4 eV off in HSE06, and up to 1.7 and 1.1 too low. No slab in those tests had a U."}, "notes": ["The slab was started in the crystal's magnetic order, and no other was tried at the face.", "The band edges are the crystal's own, and leave out the face's states in the gap, which either side may hold.", "The moments are sizes, for each element's outermost atoms, however deep those lie. Each is within a sphere whose radius is about 0.4 of its atom's shortest bond, so a change in that bond at the face changes the value by that alone.", "The cut leaves half of one plane on each side, and a face that ends in a whole plane can have very different values.", "The cut breaks 13.0 Mn–O (1.93 to 2.20 Å) and 3.2 Mg–O (2.02 Å) bonds per nm², for the two new faces together.", "The slab's two sides differ, so its energy and stress are their means, and any pair of numbers is in the order of the terminations.", "The slab is bare and stoichiometric. A learned potential (PET-OMat) chose its cut and starting positions, from which r²SCAN+U relaxed it, with its middle held. A reconstruction may have been missed.", "The remaining notes are on the crystal's structure and ground state.", "In our tests on oxides, the gap in r²SCAN with a U missed measured ones by 0.5 eV on average, and was about as often too wide as too narrow.", "r²SCAN+U can choose the wrong magnetic order, or give one to a crystal that really has none."], "caution": "Some of these results are doubtful; see the notes after them.", "values": {"mean_surface_energy_J_per_m2": 1.54, "ionisation_energy_eV": [3.4, 3.67], "electron_affinity_eV": [2.61, 2.88], "ionisation_energy_hse06_eV": [4.07, 4.41], "electron_affinity_hse06_eV": [2.03, 2.37], "filled_surface_states_above_valence_top_eV": 0.25, "mean_tensile_surface_stress_averaged_over_directions_N_per_m": -0.1, "outer_atoms_move_out_from_slab_middle_A": [{"Mn": -0.05}, {"Mn": -0.04}], "moment_within_spheres_of_topmost_atoms_μB": [{"Mn": 3.86}, {"Mn": 3.87}], "their_moment_within_spheres_in_the_crystal_μB": [{"Mn": 3.39}, {"Mn": 3.39}]}, "structure": {"cell": {"a": 10.19, "b": 6.014, "c": 6.002, "beta": 125.16}, "sites": [["Mg", "2a", 0, 0, 0], ["Mg", "2a", 0.3756, 0, 0.6034], ["Mn", "2a", -0.0001, 0, 0.5021], ["Mn", "2a", 0.6223, 0, 0.3965], ["Mn", "4b", 0.2491, 0.2497, 0.0013], ["O", "2a", 0.2278, 0, 0.714], ["O", "2a", 0.2447, 0, 0.2005], ["O", "2a", 0.7564, 0, 0.8075], ["O", "2a", 0.773, 0, 0.2867], ["O", "4b", 0.0136, 0.2249, 0.7494], ["O", "4b", 0.4838, 0.2796, 0.2508]], "relaxed_in": "r²SCAN+U (U = 1.7 eV on Mn)", "starting_structure": "a calculated one from the Alexandria database", "slab": {"atoms": 140, "thickness_A": 24.4, "surface_cell": {"a": 5.98, "b": 10.31, "gamma": 91.0}}}, "ground_state": {"method": "r²SCAN+U", "program": "dft", "energy_above_hull_meV_per_atom": 18, "magnetic_order": "antiferromagnetic"}, "notes_on_the_results": {"notes": ["In HSE06 the crystal and the slab may have their open shells in different states, so its band edges are less sure.", "In the slab's middle, the orbitals that have a U started from the crystal's own filling. Near its faces they went on from a thinner slab's, which had started from that too. The free atoms were slightly shaken. Some or all of the outer Mn ions ended in another filling than the crystal's. The outer ions' other fillings weren't searched, and one may lie lower.", "Another cut of this face, which the learned potential puts about as low or lower, wasn't calculated to the end or failed a check.", "The remaining notes are on the crystal's structure and ground state.", "The crystal lies 18 meV per atom above another structure of this formula, a measured one (COD 1528844) in space group I4_1/amd."]}, "run_times": {"this_property": ["The learned potential PET-OMat, first guess at the structure, which DFT may not use (28 atoms): 10 s on 4 vCPUs (Intel Xeon).", "The learned potential PET-OMat, screening and relaxations of candidate slabs, 4 runs: from 2.5 min (at most 96 atoms, 1 face) to 5.3 min (at most 200 atoms, 6 faces) on 16 vCPUs (AMD EPYC), summing to 16 min.", "r²SCAN+U single point, 30 runs (spin-polarised): from 26 s (28 atoms, 120 k-points) to 26 min (84 atoms, 60 k-points, cell with vacuum) on 16 vCPUs, summing to 3.5 h.", "r²SCAN+U single point, 10 runs (140 atoms, spin-polarised, cell with vacuum): from 11 min (60 k-points) to 38 min (50 k-points) on 32 vCPUs, summing to 3.9 h.", "r²SCAN+U relaxation in a fixed cell, 19 runs (spin-polarised): from 1.8 min (28 atoms, 105 k-points, 7 steps) to 22 min (140 atoms, 12 k-points, cell with vacuum, 7 steps) on 16 vCPUs, summing to 2.6 h.", "r²SCAN+U relaxation in a fixed cell, 3 runs (140 atoms, spin-polarised, cell with vacuum): from 22 min (18 k-points, 13 steps) to 34 min (28 k-points, 8 steps) on 32 vCPUs (Intel Xeon), summing to 87 min.", "HSE06 single point with band energies (28 atoms, 24 k-points, bands at 1 k-point, spin-polarised): 64 s on 16 vCPUs (AMD EPYC).", "r²SCAN+U single point with band energies (28 atoms, 24 k-points, bands at 1 k-point, spin-polarised): 40 s on 4 vCPUs (Intel Xeon).", "r²SCAN+U single point with band energies, 5 runs (spin-polarised): from 24 s (28 atoms, 64 k-points, bands at 1 k-point) to 35 min (140 atoms, 15 k-points, bands at 22 k-points, cell with vacuum) on 16 vCPUs, summing to 89 min.", "r²SCAN+U single point with band energies, 2 runs (140 atoms, spin-polarised, cell with vacuum): 17 min (45 k-points, bands at 17 k-points) and 31 min (60 k-points, bands at 22 k-points) on 32 vCPUs (Intel Xeon).", "HSE06 single point, unfinished, 2 runs (84 atoms, 8 k-points, spin-polarised, cell with vacuum): 13 h each on 32 vCPUs (Intel Xeon).", "HSE06 single point, 4 runs (84 atoms, 6 k-points, spin-polarised, cell with vacuum): 64 min to 3.0 h each on 32 vCPUs, summing to 8.9 h.", "Together these used 1407 vCPU-hours.", "These runs were for 7 cuts of its faces together."]}}